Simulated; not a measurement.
{"formula": "Li8PoO6", "space_group": "R-3", "property": "refractive index and optical absorption", "method": {"name": "r²SCAN with spin–orbit coupling, by independent particles, with the shift that would give HSE06's gap without the coupling, and without excitons, local fields or phonons", "program": "dft", "known_error": "In our tests it missed 15 measured gaps of compounds of Tl, Pb or Bi by 0.4 eV on average, mostly too low, and eight refractive indices were 4% too high."}, "notes": ["Each transition is smeared by 0.1 eV, which limits how well an onset is placed.", "The remaining notes are on the crystal's structure and ground state.", "Nearly all the compounds of Po from which the hull is built are copies of like elements' compounds, so a missing competing phase is likelier than usual.", "Without spin–orbit coupling, the gap in r²SCAN of a compound of Pb, Bi or Po can be far wider than the real one, as it is in PbTe and Bi₂Te₃.", "With spin–orbit coupling a gap in r²SCAN is usually too narrow, so it needn't be nearer the real one than the gap without."], "structure": {"cell": {"a": 5.584, "c": 16.013}, "sites": [["Li", "6c", 0, 0, 0.3563], ["Li", "18f", 0.018, 0.311, 0.2103], ["Po", "3a", 0, 0, 0], ["O", "18f", 0.0042, 0.3546, 0.7528]], "relaxed_in": "r²SCAN", "starting_structure": "a guess, made by putting other elements into another crystal's structure, with its cell estimated from like compounds, by learned potentials and a fit to DFT's volumes"}, "values": {"refractive_index_at_long_wavelengths": 1.93, "electronic_permittivity": 3.74, "refractive_index_at_589_nm": 2.02, "refractive_index_at_589_nm_by_polarisation": {"across c": 2.0, "along c": 2.05}, "birefringence_at_long_wavelengths": 0.054, "birefringence_at_589_nm": 0.051, "abbe_number": 14, "onset_of_direct_absorption_at_1_per_μm_eV": 3.73, "onset_above_band_gap_eV": 0.15, "onset_of_direct_absorption_at_10_per_μm_eV": 3.73, "direct_absorption_at_589_nm_per_μm": 0, "efficiency_of_an_ideal_solar_cell_0.5_μm_thick_by_direct_absorption_percent": 0.5}, "ground_state": {"method": "r²SCAN", "program": "dft", "energy_above_hull_meV_per_atom": 17, "magnetic_order": "none"}, "notes_on_the_results": {"notes": ["Every transition is moved up by 0.68 eV, which without the coupling would make the least direct gap 4.46 eV, as in HSE06. The coupling narrows r²SCAN's least direct gap by 0.73 eV, to 3.04 eV, which the shift makes 3.73 eV. It narrows r²SCAN's band gap by 0.73 eV, and the same change turns the 4.31 eV in HSE06 into 3.58 eV.", "Up to 11 eV, the mean ε₂, smoothed by 0.1 eV, has peaks of 4.9 at 3.9 eV, 6.9 at 6.1 eV, 4.9 at 7.7 eV and 2.3 at 9.5 eV.", "Without the coupling, by the same functional and shift, absorption would reach 1 per μm at 4.46 eV, which is 0.15 eV above its band gap of 4.31 eV; the index at 589 nm would be 1.99; the Abbe number would be 23.3; a film's efficiency would be 0.0%."]}, "run_times": {"this_property": ["r²SCAN single point (15 atoms, 4×4×4 k-mesh): 5 s on 4 vCPUs (Intel Xeon).", "HSE06 single point with band energies (15 atoms, 50 k-points, bands at 2 k-points): 15 s on 16 vCPUs (Intel Xeon).", "r²SCAN+SOC single point with band energies (15 atoms, 4×4×4 k-mesh, with a search for the band edges over many further k-points): 95 s on 16 vCPUs (Intel Xeon).", "r²SCAN+SOC single point with independent-particle optics (15 atoms, 98 k-points, 6,272-point k-mesh for the optics, 74 empty bands): 20 min on 16 vCPUs (Intel Xeon).", "r²SCAN single point with independent-particle optics (15 atoms, 98 k-points, 6,272-point k-mesh for the optics, 37 empty bands): 2.1 min on 16 vCPUs (Intel Xeon).", "r²SCAN single point with independent-particle optics (15 atoms, 5×5×5 k-mesh, 37 empty bands, k·p interpolation between the k-points): 11 min on 4 vCPUs (Intel Xeon).", "Together these used 7.2 vCPU-hours."]}}